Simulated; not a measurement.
{"formula": "BaCa2V2O8", "space_group": "R-3m", "property": "effective masses", "method": {"name": "r²SCAN without spin–orbit coupling or phonons, as the bare bands' conductivity masses, averaged over each edge's carriers at 300 K", "program": "The DFT code and BoltzTraP2 26.3.1", "known_error": "We have no test on bands as narrow as its holes', whose masses depend strongly on the functional, and whose real carriers often hop as small polarons, while in our tests the electrons' masses of 12 semiconductors were 8% off HSE06's."}, "notes": ["A carrier's mass is the harmonic mean over directions.", "The distance to the next band is the least at one k-point, among the states within 0.1 eV of the edge.", "Coordinates of k are in the reciprocal axes of the conventional cell.", "The remaining notes are on the crystal's structure and ground state.", "In our tests on thirteen oxides of pentavalent V, the gap in r²SCAN was from 13% narrower than the measured one to 30% wider, and more often wider."], "structure": {"cell": {"a": 5.562, "c": 19.699}, "sites": [["Ba", "3a", 0, 0, 0], ["Ca", "6c", 0, 0, 0.2007], ["V", "6c", 0, 0, 0.4095], ["O", "6c", 0, 0, 0.3222], ["O", "18h", 0.1677, 0.8323, 0.107]], "relaxed_in": "r²SCAN", "starting_structure": "a calculated one from the Open Quantum Materials Database"}, "values": {"electron_mass_mₑ": 3.0, "electron_masses_by_direction_mₑ": {"in the ab plane": 3.0, "along c": 2.9}, "electron_density_of_states_mass_mₑ": 5.6, "effective_density_of_conduction_states_at_300_K_per_cm3": 3.3e+20, "conduction_bottom_at": "zone-boundary point k = (0.5, 0, 0.5)", "distance_to_the_next_conduction_band_eV": 0.22, "hole_mass_mₑ": 3.2, "hole_masses_by_direction_mₑ": {"in the ab plane": 2.5, "along c": 6.2}, "hole_density_of_states_mass_mₑ": 6.0, "effective_density_of_valence_states_at_300_K_per_cm3": 3.7e+20, "valence_top_at": "Γ", "distance_to_the_next_valence_band_eV": 0.01}, "ground_state": {"method": "r²SCAN", "program": "dft", "energy_above_hull_meV_per_atom": 39, "magnetic_order": "none"}, "notes_on_the_results": {"notes": ["The remaining notes are on the crystal's structure and ground state.", "The crystal lies 39 meV per atom above another structure of this formula, one from OQMD in space group R-3."]}, "run_times": {"this_property": ["r²SCAN single point with band energies, 2 runs (13 atoms, 4×4×4 k-mesh): 10 s (bands at 20 k-points) and 16 s (bands at 40 k-points) on 4 vCPUs.", "r²SCAN single point with band energies, 4 runs (13 atoms, 4×4×4 k-mesh): from 9 s (bands at 264 k-points) to 13 s (bands at 320 k-points) on 16 vCPUs (AMD EPYC), summing to 42 s.", "BoltzTraP2, band interpolation and Boltzmann transport (13 atoms, 10 bands, 506 irreducible k-points): 23 s on 4 vCPUs (AMD EPYC).", "Together these used 14 vCPU-minutes."]}}